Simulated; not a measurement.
{"formula": "BiFeO(AsO4)", "space_group": "P-1", "property": "refractive index and optical absorption", "method": {"name": "r²SCAN+U by independent particles, moved to HSE06's gap, without excitons, local fields, phonons or spin–orbit coupling", "program": "dft", "known_error": "We have no test on magnets, and in our tests on 54 other crystals with direct gaps over 1.2 eV, it missed the refractive index measured below the gap by 3% on average."}, "notes": ["Those differ slightly, which adds to the error of any difference between the runs, and can by itself fail a check.", "In a magnet one shift for all transitions is crude, and those within an ion's own shell, which colour many such crystals, are missing. If p, d or f levels of Bi form a band edge, spin–orbit coupling mixes them, which can brighten a weak or forbidden transition, though not one that parity forbids, and can shrink the spread between polarisations.", "Spin–orbit coupling, which is left out, narrows the band gap by an estimated 0.24 eV, and may move the onsets by as much.", "The onsets share the error of HSE06's gap. In our tests on 44 magnetic insulators of 3d metals, HSE06 missed the measured gap, mostly an edge of absorption, by 0.7 eV on average, and was usually too wide.", "The remaining notes are on the crystal's structure and ground state.", "In our tests on oxides, the gap in r²SCAN with a U missed measured ones by 0.5 eV on average, and was about as often too wide as too narrow.", "With spin–orbit coupling a gap in r²SCAN+U is usually too narrow, so it needn't be nearer the real one than the gap without.", "r²SCAN+U can choose the wrong magnetic order, or give one to a crystal that really has none."], "caution": "The crystal's structure or ground state is in some doubt; see the notes after the results.", "structure": {"cell": {"a": 5.256, "b": 6.878, "c": 6.938, "alpha": 109.02, "beta": 96.73, "gamma": 109.12}, "sites": [["Bi", "2i", 0.0846, 0.0211, 0.2571], ["Fe", "2i", 0.3282, 0.7241, 0.8684], ["As", "2i", 0.3521, 0.6171, 0.3183], ["O", "2i", 0.089, 0.3732, 0.278], ["O", "2i", 0.2297, 0.7276, 0.1597], ["O", "2i", 0.2703, 0.0538, 0.0091], ["O", "2i", 0.3573, 0.4102, 0.7393], ["O", "2i", 0.429, 0.7906, 0.5756]], "relaxed_in": "r²SCAN+U (U = 2.5 eV on Fe)", "starting_structure": "a calculated one from the Open Quantum Materials Database"}, "values": {"refractive_index_at_long_wavelengths": 2.05, "electronic_permittivity": 4.22, "refractive_index_at_589_nm": 2.12, "refractive_index_at_589_nm_by_polarisation": {"nearly perpendicular to the ac plane": 2.08, "at 41° from a": 2.12, "at 47° from c": 2.15}, "birefringence_at_long_wavelengths": 0.059, "birefringence_at_589_nm": 0.064, "abbe_number": null, "onset_of_direct_absorption_at_1_per_μm_eV": 3.38, "onset_above_band_gap_eV": 0.65, "onset_of_direct_absorption_at_10_per_μm_eV": 4.65, "direct_absorption_at_589_nm_per_μm": 0, "efficiency_of_an_ideal_solar_cell_0.5_μm_thick_by_direct_absorption_percent": 3.5}, "ground_state": {"method": "r²SCAN+U", "program": "dft", "energy_above_hull_meV_per_atom": 12, "magnetic_order": "antiferromagnetic"}, "notes_on_the_results": {"notes": ["Every transition is moved up by 0.46 eV, which makes the least direct gap 2.75 eV, as in HSE06. The band gap in HSE06 is 2.73 eV, and without phonons nothing is absorbed between the two.", "The transition across r²SCAN+U's least direct gap is forbidden or nearly so: its Kane energy 2|p|²/m is under 0.01 eV. The first transition at that point whose mean Kane energy is 1 eV or more lies 2.53 eV higher.", "Direct absorption that is under 1 per μm, but can still matter in a thick piece, begins at the least direct gap of 2.75 eV.", "Some polarisation reaches 1 per μm at 2.99 eV, and at 4.07 eV all of them do, a spread of 1.08 eV. The first polarisation lies at 18° from c and the last at 18° from c, 28° apart. In between, the strongest absorption falls back to 1.0 per μm, at 3.23 eV.", "Up to 10 eV, the mean ε₂, smoothed, has a peak of 5.1 at 6.8 eV.", "The mean index rises by 0.0530 from 656 to 486 nm, for an Abbe number of 21.1, which doesn't count, since the crystal absorbs at or near those wavelengths.", "Sunlight (AM1.5G) offers 3.7 mA/cm² above the band gap of 2.73 eV, of which a film 500 nm thick on a mirror, with no reflection at its front, absorbs 1.6. With only the radiative loss of a perfect absorber with that gap, a film's efficiency would be 3.5%.", "The remaining notes are on the crystal's structure and ground state.", "The ground state's band edges weren't searched for again with spin–orbit coupling, so its gap with that may be too wide."]}, "run_times": {"this_property": ["HSE06 single point with band energies (32 atoms, 24 k-points, bands at 6 k-points, spin-polarised): 1.9 min on 32 vCPUs (AMD EPYC).", "PBEsol+U single point, 2 runs (32 atoms, 6 k-points, spin-polarised): 15 s each on 4 vCPUs (AMD EPYC).", "PBEsol+U search for the lowest filling of the orbitals (32 atoms, 6 k-points, spin-polarised, light settings): 74 s on 4 vCPUs (AMD EPYC).", "HSE06 single point with band energies (32 atoms, 24 k-points, bands at 6 k-points, spin-polarised): 11 min on 32 vCPUs (AMD EPYC).", "r²SCAN+U single point with independent-particle optics, 2 runs (32 atoms, 105 k-points, spin-polarised): 2.6 min (1 k-point for the optics, 65 empty bands) and 36 min (114 empty bands) on 16 vCPUs (AMD EPYC).", "Together these used 17 vCPU-hours."]}}